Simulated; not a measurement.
{"formula": "Pa2ICl8", "space_group": "C2/m", "property": "magnetic ordering temperature, exchange couplings and magnons", "method": {"name": "r²SCAN+rVV10 fit to collinear orders' energies, with a classical Monte Carlo", "program": "The DFT code and UppASD 6.0.2", "known_error": "Our tests had too few crystals with such spins to give its error."}, "notes": ["These values belong to the calculated collinear order, which may well not be the real one, and another order would have others.", "The couplings are from the energies of collinear orders, with the relaxed crystal held. 19 runs were made, in cells of up to 22 atoms. The k-meshes have 24 to 48 points.", "The Curie–Weiss temperature is much rougher than an ordering temperature, and can have the wrong sign where couplings compete.", "With the same couplings, quantum spins S would have mean-field and Curie–Weiss temperatures (S + 1)/S times as large as these classical ones.", "The remaining notes are on the crystal's structure and ground state.", "Few compounds of Pa have been made, so a missing competing phase is likelier than usual.", "A partly filled 5f shell has several states in r²SCAN, and a calculation can end in one that is up to 0.1 eV per atom above the lowest, with another gap and another ranking of the magnetic orders.", "r²SCAN puts the filled 5f levels of protactinium too high and the empty ones too low, so the real gap may be much wider than r²SCAN's, as it was by 1.5 to 2 eV in our tests of three dioxides.", "With spin–orbit coupling a gap in r²SCAN+rVV10 is usually too narrow, so it needn't be nearer the real one than the gap without.", "r²SCAN+rVV10 can choose the wrong magnetic order, or give one to a crystal that really has none."], "caution": "Some of these results are doubtful; see the notes after them.", "structure": {"cell": {"a": 7.428, "b": 11.282, "c": 9.377, "beta": 100.5}, "sites": [["Pa", "4i", 0.1395, 0, 0.7088], ["I", "2a", 0, 0, 0], ["Cl", "4i", 0.2145, 0, 0.4397], ["Cl", "4i", 0.4732, 0, 0.8127], ["Cl", "8j", 0.1266, 0.222, 0.7029]], "relaxed_in": "r²SCAN+rVV10", "starting_structure": "a calculated one from the Alexandria database"}, "values": {"curie_temperature_K": null}, "ground_state": {"method": "r²SCAN+rVV10", "program": "dft", "energy_above_hull_meV_per_atom": 96, "magnetic_order": "ferromagnetic", "kind_of_order_is_decided_in_this_method": false}, "notes_on_the_results": {"notes": ["Those differ slightly, which adds to the error of any difference between the runs, and can by itself fail a check.", "The fit is too poor for any of the figures below to be given as a value. Such a misfit comes from couplings of more than two spins, from orbitals that are filled differently in different orders, or from longer couplings than could be fitted.", "They are fitted to E = −Σ J e·e over pairs of unit vectors, so a positive J favours parallel spins. There are 7 couplings, out to 7.4 Å, which take in those of longer bonds. Of the couplings, 6 are too small to tell from none, and taken as none. The fit misses the energies by 8.3 meV per spin, where those energies span 87 meV per spin. The spins are Pa 0.5 μB, by the orders' net moments. Spin–orbit coupling is left out, and the functional describes the f moments of Pa badly, so what follows may be far from the truth.", "The chief couplings in meV, each with the first atom's number of such neighbours: Pa–Pa +54.3 (1 at 4.08 Å).", "All of one atom's couplings add up to: Pa +54.3 meV.", "In the model this order is stable against every small turn, so no spiral, canting or other order lies lower.", "In a classical Monte Carlo (UppASD) it is disordered even at a twenty-fifth of the 210 K of mean field, so no ordering temperature or magnons are given. Its couplings of over a twentieth of the strongest join the spins only into small groups. The Curie–Weiss temperature is +210 K for these classical spins.", "The remaining notes are on the crystal's structure and ground state.", "The ground state's moments on protactinium are the spins alone, without the orbital moments that spin–orbit coupling brings. The real moments on protactinium, and their order, may be quite different, or they may vanish.", "The magnetic order is undecided, since the lowest states are too close to rank with confidence."]}, "run_times": {"this_property": ["r²SCAN+rVV10 single point (11 atoms, 48 k-points, spin-polarised): 82 s on 16 vCPUs (Intel Xeon).", "r²SCAN+rVV10 single point, 18 runs (spin-polarised): from 12 s (11 atoms, 48 k-points) to 45 s (22 atoms, 32 k-points) on 16 vCPUs (Intel Xeon), summing to 7.8 min.", "UppASD, classical Heisenberg Monte Carlo temperature scan with the model's ground state and spin waves (2 spins and 1 coupling per cell, supercells of some thousands of spins): 5 s on 16 vCPUs (AMD EPYC).", "Together these used 2.5 vCPU-hours."]}}